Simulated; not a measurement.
{"formula": "Rb3EuSb2O6", "space_group": "P-3m1", "property": "effective masses", "method": {"name": "r²SCAN without spin–orbit coupling or phonons, as the bare bands' conductivity masses, averaged over each edge's carriers at 300 K", "program": "The DFT code and BoltzTraP2 26.3.1"}, "notes": ["A carrier's mass is the harmonic mean over directions.", "The distance to the next band is the least at one k-point, among the states within 0.1 eV of the edge.", "A density-of-states mass is that of one band with both spins which would hold as many carriers.", "Spin–orbit coupling on its heavy atoms can change the masses markedly.", "The moments are held in their order, which a real crystal may have lost at 300 K. Another order, even of nearly the same energy, can halve or double a heavy mass.", "Coordinates of k are in the reciprocal axes of the conventional cell.", "The remaining notes are on the crystal's structure and ground state.", "r²SCAN puts Eu's filled 4f levels too high, which narrows the gap of a compound of divalent Eu or closes it, and its volume can be 5% too small. It also binds trivalent Eu too weakly, by about 0.6 eV for each Eu atom beyond its usual error, in our test against measurement.", "Beside the open 4f shell of trivalent Ce, Eu or Yb, the gap in r²SCAN usually opens at the 4f levels, and was 4 to 8 times too narrow in our tests on five oxides.", "r²SCAN can choose the wrong magnetic order, or give one to a crystal that really has none."], "caution": "Some of these results are doubtful; see the notes after them.", "values": {"electron_mass_mₑ": 6.6, "electron_masses_by_direction_mₑ": {"in the ab plane": 4.7, "along c": 44}, "electron_density_of_states_mass_mₑ": 5.4, "effective_density_of_conduction_states_at_300_K_per_cm3": 3.1e+20, "conduction_bottom_at": "H", "distance_to_the_next_conduction_band_of_its_spin_eV": 2.68, "distance_to_the_conduction_bottom_of_the_other_spin_eV": 2.72, "hole_mass_mₑ": 4.3, "hole_masses_by_direction_mₑ": {"in the ab plane": 3.7, "along c": 6.5}, "hole_density_of_states_mass_mₑ": 7.0, "effective_density_of_valence_states_at_300_K_per_cm3": 4.7e+20, "valence_top_at": "near k = (0, 0.4, 0.29)", "distance_to_the_next_valence_band_of_its_spin_eV": 0.0, "distance_to_the_valence_top_of_the_other_spin_eV": 0.09}, "structure": {"cell": {"a": 6.205, "c": 7.461}, "sites": [["Rb", "1a", 0, 0, 0], ["Rb", "2d", "1/3", "2/3", 0.3445], ["Eu", "1b", 0, 0, 0.5], ["Sb", "2d", "1/3", "2/3", 0.807], ["O", "6i", 0.1748, 0.8252, 0.6841]], "relaxed_in": "r²SCAN", "starting_structure": "a guess, made by putting other elements into another crystal's structure, and relaxing or resizing it with learned potentials"}, "ground_state": {"method": "r²SCAN", "program": "dft", "energy_above_hull_meV_per_atom": 0, "magnetic_order": "ferromagnetic", "kind_of_order_is_decided_in_this_method": false}, "notes_on_the_results": {"notes": ["HSE06 puts the valence top at Γ, so the holes' masses may differ from these.", "The gap of these bands, 0.55 eV, is well under HSE06's, 2.52, so their edges may be other states than the real ones, or have other shapes.", "The remaining notes are on the crystal's structure and ground state.", "Its Eu has a moment of about 6 μB, which marks it as trivalent, or nearly so. The real trivalent ion has no moment in its ground state, since its orbital moment, which is left out here, cancels its spin. r²SCAN also puts its one empty majority-spin 4f level at or just above the Fermi level, which closes any real gap or makes it far too narrow.", "The magnetic order is undecided, since the lowest states are too close to rank with confidence."], "on_the_method": {"known_error": "We have no test on magnets or on bands as narrow as its electrons' and holes', whose masses depend strongly on the functional, and whose real carriers often hop as small polarons."}}, "run_times": {"this_property": ["r²SCAN single point with band energies, 5 runs (12 atoms, 144 k-points, spin-polarised): from 16 s (bands at 118 k-points) to 68 s (bands at 320 k-points) on 16 vCPUs, summing to 3.2 min.", "r²SCAN single point with band energies (12 atoms, 144 k-points, bands at 1 k-point, spin-polarised): 26 s on 4 vCPUs (Intel Xeon).", "BoltzTraP2, band interpolation and Boltzmann transport (12 atoms, 6 bands, 349 irreducible k-points): 5 s on 4 vCPUs (Intel Xeon).", "Together these used 53 vCPU-minutes."]}}